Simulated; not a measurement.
{"formula": "SrCa2SnBr8", "space_group": "P2/m", "property": "orbital make-up of the electronic states", "method": {"name": "r²SCAN+rVV10, with Löwdin's projections of the states", "program": "our DFT code", "known_error": "In our tests on 61 crystals, our DFT code and VASP agreed within 0.05 eV on a centre and 1 point on a share nine times in ten, but another choice of orbitals often changes a share by 10 to 60% of itself, and typically moves a centre by 0.1 eV, or by 0.3 for an early metal's d and 0.7 for a metal's p."}, "notes": ["Our DFT code projects the states on free atoms' orbitals, made orthogonal by Löwdin's method, and our own script averages over energy, so counts and shares are approximate.", "A shell's centre is the mean energy of the middle 80% of its filled states, over all its element's atoms, and its marks are the means around their 10% and 90% points. Its count includes its share of the bonds, so a formally empty shell has one too.", "Energies are from the valence-band top, and states are counted down to −17 eV. A shell may have gaps between its marks, so its centre is a mean and needn't be a level. Weight in a distant band can pull a mark far out, and the centre too.", "The shares of the highest filled and the lowest empty state are means over any states that are degenerate with them. Those within 0.3 eV can differ, since a flatter band nearby can outweigh that state.", "The rest of the states lies in shells that aren't named, such as most elements' outer s, or in no orbital, as between the atoms. Most metals' empty p shells aren't projected on, so their neighbours' counts and shares take in part of that weight.", "The empty d shells of Sr and Ca are projected on for the shares, and not for the counts.", "The d shells of Sr and Ca are wide enough to take in part of the neighbours' states, so their weight in the filled states can be too high.", "These states are calculated without spin–orbit coupling, which would split Br 4p and Sn 5p.", "The remaining notes are on the crystal's structure and ground state.", "The gap of a halide in r²SCAN+rVV10 is typically 25 to 35% too narrow, by our tests.", "With spin–orbit coupling a gap in r²SCAN+rVV10 is usually too narrow, so it needn't be nearer the real one than the gap without."], "values": {"filled_shells": {"Sn 5s": {"electrons_per_atom": 2.0, "centre_eV": -4.85, "lower_mark_eV": -7.0, "upper_mark_eV": -0.3}, "Sn 5p": {"electrons_per_atom": 1.4, "centre_eV": null, "lower_mark_eV": null, "upper_mark_eV": -2.5}, "Br 4p": {"electrons_per_atom": 5.7, "centre_eV": -2.19, "lower_mark_eV": -3.3, "upper_mark_eV": -1.3}}, "shares_within_0.3_eV_of_the_valence_band_top_percent": {"Br 4p": 66, "Sn 5s": 28, "Ca 3d": 2, "Sr 4d": 1, "the rest": 2}, "shares_within_0.3_eV_of_the_conduction_band_bottom_percent": {"Sn 5p": 61, "Ca 3d": 14, "Br 4p": 11, "the rest": 13}, "shares_of_the_highest_filled_state_percent": {"Br 4p": 70, "Sn 5s": 27, "Ca 3d": 1, "the rest": 1}, "shares_of_the_lowest_empty_state_percent": {"Sn 5p": 64, "Ca 3d": 17, "Br 4p": 8, "the rest": 12}}, "structure": {"cell": {"a": 6.623, "b": 8.79, "c": 6.993, "beta": 89.93}, "sites": [["Sr", "1a", 0, 0, 0], ["Ca", "2l", 0.5, 0.252, 0.5], ["Sn", "1b", 0, 0.5, 0], ["Br", "2m", 0.2617, 0, 0.3558], ["Br", "2n", 0.2573, 0.5, 0.3515], ["Br", "4o", 0.2564, 0.2545, 0.8427]], "relaxed_in": "r²SCAN+rVV10", "starting_structure": "a calculated one from the Alexandria database"}, "ground_state": {"method": "r²SCAN+rVV10", "program": "our DFT code", "energy_above_hull_meV_per_atom": 35, "magnetic_order": "none"}, "notes_on_the_results": {"notes": ["Part of Sn 5p lies far down, among the s bands, which pull its lower mark down to −14.3 eV, and can pull its centre too, which comes out at −4.42 eV, so neither is given as a value."]}, "run_times": {"this_property": ["Our DFT code, r²SCAN+rVV10 single point with density of states, 2 runs (12 atoms, 48 k-points, 504-point k-mesh for the density of states): 28 to 40 s each on 16 vCPUs (Intel Xeon).", "Of these, the runs added for the analysis of the shells (methods run: r²SCAN+rVV10) used 11 vCPU-minutes.", "Of these, the runs added for the analysis of the band edges (methods run: r²SCAN+rVV10) used 7.5 vCPU-minutes.", "A calculation may also rest on runs that weren't added for it."]}}